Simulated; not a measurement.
{"formula": "ScIr2Al2", "space_group": "P4/mbm", "property": "Bader charges", "method": {"name": "r²SCAN, with Bader's analysis of the density", "program": "our DFT code", "known_error": "In our tests on over 100 crystals, our DFT code's and VASP's mean charges of an element differed by 0.01 e in the median, and by about 0.3 e at most, in perchlorates, where our DFT code's match a calculation with all the electrons."}, "notes": ["A Bader charge is not an oxidation state: in a salt it's usually smaller, and in an alloy it also counts how the atoms share the space.", "Our own script averages the atoms' charges, and gives any maximum of the density on a bond between two like atoms of a non-metal or metalloid to those atoms.", "Electrons between the atoms, as in an electride, count as an atom's unless the density has a maximum there.", "The values leave out spin–orbit coupling."], "caution": "The crystal's structure or ground state is in some doubt; see the notes after the results.", "values": {"mean_charges_e": {"Sc": 1.49, "Ir": -2.79, "Al": 2.04}, "mean_basin_volumes_Å3": {"Sc": 11.1, "Ir": 27.4, "Al": 5.3}}, "structure": {"cell": {"a": 7.351, "c": 2.831}, "sites": [["Sc", "2a", 0, 0, 0], ["Ir", "4h", 0.1709, 0.6709, 0.5], ["Al", "4g", 0.3741, 0.8741, 0]], "relaxed_in": "r²SCAN", "starting_structure": "a calculated one from the Alexandria database"}, "ground_state": {"method": "r²SCAN", "program": "our DFT code", "energy_above_hull_meV_per_atom": 113, "magnetic_order": "ferromagnetic", "kind_of_order_is_decided_in_this_method": false}, "notes_on_the_results": {"notes": ["The remaining notes are on the crystal's structure and ground state.", "The magnetic order is undecided, since the lowest states are too close to rank with confidence. DFT often gives a metal weak moments that the real one lacks, so this one's may not be real."]}, "run_times": {"this_property": ["Our DFT code, r²SCAN single point with Bader charges (10 atoms, 576 k-points, spin-polarised): 62 s on 4 vCPUs (AMD EPYC)."]}}